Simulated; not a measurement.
{"formula": "AgAl(SeO4)2", "space_group": "P-3", "property": "refractive index and optical absorption", "method": {"name": "r²SCAN by independent particles, moved to HSE06's gap, without excitons, local fields, phonons or spin–orbit coupling", "program": "dft", "known_error": "In our tests on 54 crystals with direct gaps over 1.2 eV, it missed the refractive index measured below the gap by 3% on average, while Abbe numbers were about a quarter too high, and absorption near the edge was often only half the measured."}, "notes": ["The remaining notes are on the crystal's structure and ground state.", "r²SCAN puts Cu's and Ag's filled d levels too high, so such a compound's gap is typically 0.8 to 1.5 eV too narrow, and can close."], "caution": "Some of these results are doubtful; see the notes after them.", "structure": {"cell": {"a": 4.87, "c": 7.321}, "sites": [["Ag", "1a", 0, 0, 0], ["Al", "1b", 0, 0, 0.5], ["Se", "2d", "1/3", "2/3", 0.2712], ["O", "2d", "1/3", "2/3", 0.0506], ["O", "6g", 0.0363, 0.3267, 0.3452]], "relaxed_in": "r²SCAN", "starting_structure": "a calculated one from the Alexandria database"}, "values": {"refractive_index_at_long_wavelengths": 1.78, "electronic_permittivity": 3.15, "refractive_index_at_589_nm": 1.8, "refractive_index_at_589_nm_by_polarisation": {"across c": 1.8, "along c": 1.79}, "birefringence_at_long_wavelengths": 0.004, "birefringence_at_589_nm": 0.005, "abbe_number": 51, "onset_of_direct_absorption_at_1_per_μm_eV": 5.37, "onset_above_band_gap_eV": 0.89, "onset_of_direct_absorption_at_10_per_μm_eV": 6.27, "direct_absorption_at_589_nm_per_μm": 0, "efficiency_of_an_ideal_solar_cell_0.5_μm_thick_by_direct_absorption_percent": 0.0}, "ground_state": {"method": "r²SCAN", "program": "dft", "energy_above_hull_meV_per_atom": 16, "magnetic_order": "none"}, "notes_on_the_results": {"notes": ["Every transition is moved up by 1.46 eV, which makes the least direct gap 4.56 eV, as in HSE06. The band gap in HSE06 is 4.48 eV, and without phonons nothing is absorbed between the two.", "The transition across r²SCAN's least direct gap, at Γ, is forbidden or nearly so: its Kane energy 2|p|²/m is under 0.01 eV. The first transition at that point whose mean Kane energy is 1 eV or more lies 1.55 eV higher.", "Direct absorption that is under 1 per μm, but can still matter in a thick piece, begins at the least direct gap of 4.56 eV.", "Some polarisation reaches 1 per μm at 5.30 eV, and at 5.58 eV all of them do, a spread of 0.28 eV. By axis, it is first reached at 5.30 eV across c and 5.58 eV along c.", "Up to 12 eV, the mean ε₂, smoothed by 0.1 eV, has peaks of 2.3 at 7.9 eV and 3.3 at 10.5 eV.", "Spin–orbit coupling, which is left out, narrows the least direct gap by 0.16 eV, and may move the onsets by as much.", "The onsets share the error of HSE06's gap. In our tests on crystals other than halides to which it gave 4 to 6 eV, HSE06 missed 14 measured band gaps by 0.4 eV on average, nearly always too narrow, and 28 edges of absorption by as much, either way.", "The remaining notes are on the crystal's structure and ground state.", "Another structure of this formula, one built by analogy with a form of TlAlSe₂O₈, in space group C2/m, lies 16 meV per atom below the crystal."]}, "run_times": {"this_property": ["HSE06 single point with band energies (12 atoms, 36 k-points, bands at 3 k-points): 13 s on 16 vCPUs (AMD EPYC).", "r²SCAN single point with independent-particle optics (12 atoms, 150 k-points, 75-point k-mesh for the optics, 85 bands, k·p interpolation between the k-points): 31 s on 4 vCPUs (AMD EPYC).", "r²SCAN single point with independent-particle optics (12 atoms, 150 k-points, 1 k-point for the optics, 19 empty bands): 12 s on 4 vCPUs (AMD EPYC).", "Together these used 6.3 vCPU-minutes."]}}